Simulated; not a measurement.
{"material": "amorphous Al₇₀Si₂₅Zr₅ oxide", "nominal_atomic_percent": {"Al": 26.42, "O": 62.26, "Si": 9.43, "Zr": 1.89}, "how_its_cells_were_made": "The learned potential PET-MAD-S 1.6 cooled 6 melts of about 98 atoms (starting temperature 3700 to 4100 K) at 81 to 90 K/ps, with its pressure corrected to DFT's, to 45% of their starting temperature, and then to 300 K in a few ps. VASP, in r²SCAN+rVV10 without spin, then relaxed each glass's atoms and volume at 0 K. Springs kept the hot anions from pairing. So fast a quench leaves more disorder than a real glass has, and the composition may really crystallise or unmix.", "cell": "Number 3 of 6. One cell's values scatter about the glass's.", "atoms_in_the_cell": {"Al": 26, "O": 63, "Si": 10, "Zr": 2}, "structure": {"method": "A learned potential's quench, last relaxed in r²SCAN+rVV10 by our DFT code.", "cubic_cell_side_angstrom": 10.638, "positions_angstrom": {"Al": [[9.1, 3.24, 7.7], [2.11, 0.77, 1.42], [5.45, 7.46, 4.05], [7.04, 5.25, 4.33], [5.8, 10.36, 5.03], [9.12, 4.3, 2.75], [7.02, 2.87, 9.31], [0.96, 2.6, 3.59], [4.5, 0.56, 7.29], [8.06, 6.95, 1.87], [6.58, 5.11, 6.99], [0.18, 8.64, 6.93], [8.13, 8.85, 5.35], [2.87, 8.84, 5.97], [0.96, 9.79, 9.64], [10.08, 9.6, 1.55], [9.33, 5.97, 5.81], [3.41, 3.24, 8.23], [3.73, 3.29, 2.85], [6.82, 0.15, 9.38], [9.04, 4.31, 0.03], [5.15, 7.31, 0.81], [8.48, 0.51, 6.78], [4.81, 2.16, 10.62], [4.04, 10.13, 10.07], [10.42, 6.73, 8.83]], "O": [[3.78, 7.71, 4.92], [1.18, 2.75, 5.31], [4.73, 8.0, 2.47], [5.24, 5.66, 1.38], [4.22, 10.02, 6.02], [4.89, 3.19, 1.43], [3.06, 7.64, 7.37], [7.49, 1.13, 8.11], [7.75, 9.36, 9.5], [0.38, 4.21, 2.99], [2.68, 9.2, 9.42], [5.08, 5.85, 7.42], [6.46, 1.48, 10.48], [10.19, 1.68, 3.25], [2.88, 4.79, 3.28], [10.63, 5.07, 9.79], [10.04, 4.39, 6.65], [5.42, 10.43, 3.32], [4.05, 3.65, 6.52], [3.0, 10.13, 2.28], [5.04, 2.95, 9.06], [10.52, 9.24, 3.18], [1.17, 8.26, 5.34], [2.43, 2.11, 2.72], [8.88, 4.97, 4.33], [8.97, 3.01, 9.44], [1.8, 5.33, 5.92], [7.13, 6.88, 3.3], [6.39, 8.58, 5.08], [6.54, 3.89, 5.59], [10.31, 6.87, 7.06], [0.89, 6.75, 3.22], [0.16, 8.52, 8.79], [6.91, 7.4, 0.51], [9.7, 1.77, 6.86], [5.53, 1.43, 6.14], [0.53, 0.66, 8.96], [4.26, 7.29, 9.94], [9.1, 0.35, 1.26], [9.27, 9.5, 6.64], [8.75, 6.81, 9.4], [1.72, 5.51, 1.07], [9.4, 7.6, 4.74], [3.45, 1.03, 0.12], [3.14, 1.46, 7.84], [9.02, 5.55, 1.44], [2.77, 4.13, 9.68], [7.08, 4.22, 2.74], [1.77, 6.58, 9.31], [9.08, 8.23, 0.99], [7.58, 0.0, 5.34], [7.07, 4.14, 0.08], [4.74, 2.77, 4.09], [1.53, 3.33, 7.69], [5.06, 9.51, 0.7], [5.3, 5.77, 4.57], [7.45, 3.95, 7.92], [9.17, 3.11, 1.4], [5.16, 10.41, 8.74], [7.62, 6.19, 6.12], [0.96, 9.85, 0.72], [0.73, 1.78, 0.93], [1.58, 9.95, 6.84]], "Si": [[1.01, 4.03, 6.33], [4.51, 9.64, 2.28], [3.04, 7.61, 8.98], [5.21, 2.94, 5.57], [0.24, 7.98, 4.05], [8.13, 8.02, 10.23], [6.13, 4.35, 1.41], [1.51, 5.36, 2.67], [9.93, 1.67, 1.63], [1.63, 5.13, 10.16]], "Zr": [[3.78, 5.94, 5.97], [1.13, 1.23, 7.27]]}}, "density": {"method": "The volume that VASP's r²SCAN+rVV10 gave after the learned potential's quench.", "known_error": "It was 4% from the measured density (root mean square) in 45 oxide glasses and dense films.", "g_per_cm3": 3.0}, "thermal_conductivity": {"method": "Calculated by the harmonic theory of Allen and Feldman, in r²SCAN+rVV10 without spin, by our plane-wave PAW DFT code. That relaxed the cell's atoms again at its volume, to 0.003 eV/Å, and found its force constants by perturbation theory, at 500 eV and Γ. They were interpolated to 4×4×4 wavevectors, with the long-ranged forces of the Born charges. A mode's diffusivity sums its couplings to the others by the heat flux, and we gave that sum's delta function a Gaussian's standard deviation of 1.5 meV, which is four spacings of the lower half of the modes. The modes have Bose–Einstein statistics, and the structure is frozen at every temperature. Anharmonicity, the long free paths of sound waves, any electrons' heat and a film's interfaces are left out.", "known_error": "It usually reads low, and it failed its check on films. For about 55 bulk oxide glasses at room temperature, it gave a median 0.8 of the measured value, and 0.65 to 1.1 for eight in ten. About a quarter of those were measured as diffusivities, which we multiplied by our own heat capacities. For 19 oxide and nitride films the median was 0.8 too, but that range was 0.5 to 1.6, and it predicted the changes between one laboratory's films no better than assuming none. In–Zn and In–Ga–Zn oxides read 0.45 to 0.75, and no oxide of Hf or Zr could be checked. Other temperatures are nearly unchecked, and the cold values can be much lower still, as Si₃N₄'s was at 100 K.", "at_300_k_w_per_m_k": 1.15, "along_x_y_and_z_at_300_k_w_per_m_k": [1.18, 1.1, 1.16], "by_temperature_w_per_m_k": {"100 K": 0.477, "150 K": 0.726, "200 K": 0.912, "250 K": 1.05, "300 K": 1.15, "400 K": 1.28, "500 K": 1.35, "600 K": 1.4}}, "dielectric_response": {"method": "Perturbation theory in r²SCAN+rVV10 by our DFT code, on a shifted 2×2×2 mesh, with the ions' part from the harmonic modes at Γ. One soft mode can dominate that part in a cell.", "known_error": "These weren't themselves checked against measurements. In 356 oxide cells both constants were a median 2% above those of a method in VASP, whose static constant erred by about 25% against measured oxides. That one was 1.6 to 1.8 times too high for five of nine films with much La or Zr, and only 0.4 to 0.6 of the four highest measured constants, those of Nb₂O₅, SrTa₂O₆, LaLuO₃ and a bismuth borate.", "electronic_dielectric_constant": 2.69, "static_dielectric_constant": 6.94, "mean_born_charges_e": {"Al": 2.78, "O": -1.78, "Si": 3.16, "Zr": 4.24}}, "run_times": ["r²SCAN+rVV10 relaxation, perturbation theory with a field and Allen–Feldman sums in our DFT code (101 atoms): 390 s on 16 vCPUs (AMD EPYC)."]}